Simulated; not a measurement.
{"formula": "Tm", "space_group": "P6_3/mmc", "property": "relaxed structure and ground state", "method": {"name": "r²SCAN+D4", "program": "our DFT code", "in_general": "The crystal is relaxed with density functional theory in our DFT code, a plane-wave PAW code, using r²SCAN+D4, with spin. That is r²SCAN, a meta-GGA functional, with the D4 correction for dispersion forces. DFT starts from a learned potential's guess (PET-MAD or PET-OMat) where that lies near the starting structure, and from the starting structure too where the guess goes far. A few collinear magnetic orders are tried wherever a moment survives, and the relaxation keeps the starting symmetry unless such an order lowers it. All this is at 0 K, for perfectly ordered crystals, without zero-point energy, spin–orbit coupling or a Hubbard U. D4 adds an attraction between pairs of atoms, whose strength goes by their elements, their numbers of neighbours and their estimated charges, and a term for triples. For many elements the pairs' strength can change abruptly with the number of neighbours, which put steps of up to 40 meV per atom in the energies of their measured crystals as we scaled the cells. Such steps turned up with Be, Na, Mg, K, Ca, Cr, Mn, Fe, Co, Ni, Rb, Sr, Tc, Ru, Pd, In, Sn, Cs, Ba, Eu, Re, Os, Tl and Pb, though seldom with some of them. Smaller ones, of up to about 7 meV per atom, also turned up with some of the other elements, most often Mo and W.", "caveats": ["Holding 4f in the core leaves false steps in formation energy. Beyond La's own error against measurement, our sesquioxides in plain r²SCAN are bound too weakly by 0.4 eV for each Pr, 0.25 for Nd and 0.1 for Sm, and too strongly by up to 0.1 for Tb to Er and 0.2 for Tm.", "The steps are smaller in alloys. The energy above competing phases mostly cancels these steps. A frozen 4f shell overstates the lanthanides' contraction. In our r²SCAN tests against measured cells, insulators' volumes were typically 2% too large with Pr or Nd and 1 to 2% too small with Dy to Tm, against 0.5% too large with Y, La or Lu.", "Our PAW files hold the 4f electrons of Tm in the core, as those of a trivalent ion, so its 4f moments and levels are left out unless a method treats that shell by name."]}, "notes": ["Tm is calculated as trivalent, with its 4f electrons held in the core, so their moment and levels are left out. Its PAW file is pslibrary's, regenerated by Quantum ESPRESSO 7.5's atomic code with an added f projector that was set by agreement with VASP.", "Holding 4f in the core leaves false steps in formation energy. Beyond La's own error against measurement, our sesquioxides in plain r²SCAN are bound too weakly by 0.4 eV for each Pr, 0.25 for Nd and 0.1 for Sm, and too strongly by up to 0.1 for Tb to Er and 0.2 for Tm. Gd's and Lu's, with 4f in the valence, are 0.15 and 0.2 too weak on that scale. The steps are smaller in alloys. The energy above competing phases mostly cancels these steps. A frozen 4f shell overstates the lanthanides' contraction. In our r²SCAN tests against measured cells, insulators' volumes were typically 2% too large with Pr or Nd and 1 to 2% too small with Dy to Tm, against 0.5% too large with Y, La or Lu."], "values": {"volume_Å3_per_atom": 30.31, "density_g_per_cm3": 9.26, "formation_energy_eV_per_atom": 0.0, "band_gap_eV": 0.0, "magnetic_order_without_4f_moments": "ferromagnetic", "net_spin_moment_without_4f_moments_μB_per_formula_unit": 0.59, "largest_atomic_spin_moment_without_4f_moments_μB": 0.34}, "structure": {"cell": {"a": 3.52, "c": 5.649}, "sites": [["Tm", "2c", "1/3", "2/3", 0.25]], "relaxed_in": "r²SCAN+D4", "starting_structure": "a measured one from the Crystallography Open Database", "before_relaxation": {"space_group": "P6_3/mmc", "cell": {"a": 3.543, "c": 5.571}, "sites": [["Tm", "2c", "1/3", "2/3", 0.25]]}}, "measured": ["Measured at an unlisted temperature: a = 3.543 Å and c = 5.571 Å (Harris and Raynor, Journal of the Less-Common Metals 17, 336, 1969; COD 1540058). The relaxed volume is 0.1% larger."], "notes_on_the_results": {"notes": ["Relaxed Tm: space group P6_3/mmc, 2 atoms in the primitive cell, 30.31 Å³ per atom, 9.26 g/cm³", "Neighbours: Tm has 12 Tm (6 at 3.48 and 6 at 3.52 Å) [anticuboctahedron].", "Formation energy: 0.000 eV per atom, from hcp Tm (space group P6_3/mmc, with weak ferromagnetic 5d moments in r²SCAN+D4).", "Magnetism: ferromagnetic, with a net moment of 0.59 μB per formula unit (μ₀M = 0.228 T). The moments within atomic spheres, whose radii are about 0.4 of each atom's shortest bond and so grow with it, are Tm 0.34 μB. Tm's 4f moment is left out, since its 4f electrons are held in the core.", "This is the lowest state found from seven collinear starts. On the structure relaxed from parallel spins, rougher runs with fewer k-points give the states these energies in meV per Tm, by the share of Tm–Tm pairs that are opposed: parallel, 0; half at 3.48 Å (0.2 μB on Tm), +10.1; no moments, +30. With each relaxed and with the full k-points, the best other state lies 8.2 meV per Tm higher.", "Band gap (r²SCAN+D4): none, so it is a metal. The density of states at the Fermi level, averaged over about 0.1 eV, is 0.84 per eV per atom. Its spin polarisation is 4%, in favour of the minority spin."]}, "run_times": {"this_calculation": ["Our DFT code, r²SCAN+D4 single point, 13 runs: from 2 s (2 atoms, 1,152 k-points, light settings) to 97 s (4 atoms, 576 k-points, spin-polarised, light settings) on 4 vCPUs (AMD EPYC), summing to 5.9 min.", "Our DFT code, r²SCAN+D4 relaxation, 4 runs (2 atoms): from 8 s (1,764 k-points, 3 steps) to 36 s (1,764 k-points, spin-polarised, 6 steps) on 4 vCPUs (AMD EPYC), summing to 80 s.", "Our DFT code, r²SCAN+D4 relaxation, 5 runs (spin-polarised): from 9 s (2 atoms, 4,332 k-points, 2 steps) to 72 s (4 atoms, 2,166 k-points, 6 steps) on 16 vCPUs, summing to 2.5 min.", "Our DFT code, r²SCAN+D4 single point with band energies (2 atoms, 4,332 k-points, bands at 300 k-points, spin-polarised): 19 s on 4 vCPUs (AMD EPYC).", "Together these used 70 vCPU-minutes."]}}